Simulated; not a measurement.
{"formula": "Y2GeSi", "space_group": "Amm2", "property": "electric field gradients and quadrupole couplings", "method": {"name": "r²SCAN", "program": "dft", "known_error": "In our tests on 74 crystals, 83 quadrupole couplings of various elements lay typically 10% from the measured ones, and within 25% four times in five, though small ones can be far off."}, "notes": ["The gradients are for atoms at rest. Vzz is the tensor's principal value of largest size. A coupling is the size of eQVzz/h, for the isotope's tabulated quadrupole moment Q (Stone, IAEA, INDC(NDS)-0833, 2021). A site's number counts its element's sites in the structure's order."], "caution": "Some of these results are doubtful; see the notes after them.", "structure": {"cell": {"a": 3.894, "b": 4.289, "c": 10.638}, "sites": [["Y", "2a", 0, 0, 0], ["Y", "2b", 0.5, 0, 0.2794], ["Ge", "2a", 0, 0, 0.7186], ["Si", "2b", 0.5, 0, 0.5584]], "relaxed_in": "r²SCAN", "starting_structure": "a calculated one from the Open Quantum Materials Database"}, "values": {"sites": {"Y1": {"Vzz_1e21_V_per_m2": -2.34, "asymmetry": 0.83}, "Y2": {"Vzz_1e21_V_per_m2": -1.25, "asymmetry": 0.28}, "Ge": {"Vzz_1e21_V_per_m2": -8.53, "asymmetry": 0.33, "Vzz_axis": "along b", "isotope": "73Ge", "quadrupole_coupling_size_MHz": 40.4, "highest_NQR_line_MHz": 6.68}, "Si": {"Vzz_1e21_V_per_m2": -3.45, "asymmetry": 0.39}}}, "ground_state": {"method": "r²SCAN", "program": "dft", "energy_above_hull_meV_per_atom": 7, "magnetic_order": "none"}, "notes_on_the_results": {"notes": ["By Löwdin's projections, Ge's p orbital along the axis of Vzz holds 1.16 electrons, and the two across it 0.97 each on average. These counts move charge from anions to cations, so they compare only between sites with like neighbours, and to about 0.03 electron. In our tests an imbalance of under 0.2 electron followed the gradient poorly.", "At Y1, Y2 and Si, a coarser mesh of k-points may change the gradient by up to a quarter, or by 0.04 × 10²¹ V/m² where it is small.", "Where the asymmetry is near 1, Vzz's sign and axis say little."]}, "run_times": {"this_property": ["r²SCAN single point with electric field gradients, 2 runs (4 atoms): 16 s (4,400 k-points) and 29 s (11,520 k-points) on 16 vCPUs (AMD EPYC).", "r²SCAN single point (4 atoms, 2,304 k-points): 38 s on 4 vCPUs (AMD EPYC).", "Together these used 15 vCPU-minutes."]}}